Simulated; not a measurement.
{"formula": "Pt3As2", "space_group": "C2/c", "property": "plasma frequency and Fermi velocity", "method": {"name": "r²SCAN", "program": "The DFT code and BoltzTraP2 26.3.1", "known_error": "In our tests on 28 metals, its plasma frequencies missed the measured ones by 13% in the median and were mostly too high, most of all in the magnets Fe and FeSn, at 1.7 and 2.6 times the measured."}, "notes": ["BoltzTraP2 interpolated the bands from 2668 irreducible k-points. The sums over the Fermi surface are at 300 K, without spin–orbit coupling. The plasma frequency is Drude's, unscreened. All electrons are taken to have one mean free path λ, which isn't calculated. Correlations that make electrons heavier are left out."], "structure": {"cell": {"a": 11.379, "b": 6.243, "c": 5.177, "beta": 111.33}, "sites": [["Pt", "4e", 0, 0.0771, 0.25], ["Pt", "8f", 0.1206, 0.4148, 0.0967], ["As", "8f", 0.155, 0.2052, 0.7095]], "relaxed_in": "r²SCAN", "starting_structure": "a calculated one from the Alexandria database"}, "values": {"plasma_frequency_eV": 4.11, "rms_fermi_velocity_1e5_m_per_s": 5.93, "resistivity_times_mean_free_path_1e-16_ohm_m2": 18.4, "lowest_plasma_frequency_eV": 3.65, "highest_plasma_frequency_eV": 4.45, "resistivity_times_mean_free_path_along_best_axis_1e-16_ohm_m2": 16.5, "resistivity_times_mean_free_path_along_worst_axis_1e-16_ohm_m2": 22.1}, "ground_state": {"method": "r²SCAN", "program": "dft", "energy_above_hull_meV_per_atom": 46, "magnetic_order": "none"}, "notes_on_the_results": {"notes": ["The plasma frequency is 4.45 eV along b, 4.19 at 3° from a and 3.65 at 3° from the normal to the ab plane, with a root mean square of 4.11. On their own k-mesh, these sums have 0.32 states per eV and atom at the Fermi level.", "The resistivity times λ is 16.5 × 10⁻¹⁶ Ω m² along b, 17.6 at 7° from a and 22.1 at 7° from the normal to the ab plane, with a harmonic mean of 18.4."]}, "run_times": {"this_property": ["r²SCAN single point with band energies, 8 runs (10 atoms, 300 k-points): from 21 s (bands at 137 k-points) to 87 s (bands at 1,334 k-points) on 16 vCPUs (Intel Xeon), summing to 5.5 min.", "BoltzTraP2, band interpolation and Boltzmann transport, 4 runs (10 atoms, 5 bands): from 5 s (137 irreducible k-points) to 31 s (2,668 irreducible k-points) on 4 vCPUs (Intel Xeon), summing to 50 s.", "Together these used 91 vCPU-minutes."]}}